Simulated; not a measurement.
{"material": "amorphous Zr₆₁Nb₂₀Hf₁₉ oxide", "family": "optical oxide films and glasses", "design": {"base": "Zr", "second": "Nb", "second_percent": 20, "third": "Hf", "third_percent": 19, "fourth": null, "fourth_percent": 0}, "nominal_atomic_percent": {"Hf": 6.13, "Nb": 6.45, "O": 67.74, "Zr": 19.68}, "method": "One cell of this glass, which learned potentials quenched from the melt and DFT then relaxed. One cell's values scatter about the glass's. Springs kept the hot anions from pairing. So fast a quench leaves more disorder than a real glass has, and the composition may really crystallise or unmix. VASP then calculated the cells in r²SCAN+rVV10 at one k-point, without spin. A cell counts as relaxed if no force is over 0.15 eV/Å. A learned potential proposes how the ions follow a strain or a field, and directions in which it slides are pinned. That can leave one cell's modulus a fifth too high. The moduli are Voigt's averages, an upper bound. Neighbours are counted within 1.32 times the cation's usual distance to its three nearest anions, and their means are over the cations. The mean bond length averages each kind of bond's median. The formation energy is from the elements' crystals and molecules, whose runs had their own cutoff and k-meshes, with no correction. The electrons' responses are plain r²SCAN's. The spectrum is of independent electrons on a finer mesh, with the empty bands raised by HSE06's shift. Tauc's line is fitted where α is 30,000 to 200,000 per cm, and no gap is given where it ends well below the cells' lowest transitions. The index is at 633 nm, from ε∞ in a finite field, with that spectrum's dispersion.", "check_against_measurements": {"summary": "Against measurements on dense films and bulk glasses of oxides and oxynitrides, this method's mean error, and its root-mean-square error in a change, were: density 1% low and 5% (45 cases); Young's modulus 18% low and 21% (29 cases); index 1% high and 3% (34 cases); dielectric constant κ 3% low and 37% (76 cases); Tauc gap 13% low and 23% (31 cases, and 1 with no value). Over amorphous materials of all sorts, they were 1% high and 2% for 50 bond lengths, and 1% high and 13% for 53 coordination numbers. No formation energy or thermal conductivity was compared.", "properties": {"density": {"bar": "met", "least_change_taken_as_resolved": "12%"}, "Young's modulus": {"bar": "missed, with an error in a change of 21% (23% among films), against a bar of 11% and 64% for predicting no change", "least_change_taken_as_resolved": "26%"}, "refractive index": {"bar": "missed, with an error in a change of 4.1% among films, against a bar of 3.5% and 19% for predicting no change", "least_change_taken_as_resolved": "7%"}, "dielectric constant κ": {"bar": "missed, with an error in a change of 37% (45% among films), against a bar of 15% and 90% for predicting no change", "least_change_taken_as_resolved": "57%"}, "Tauc gap": {"bar": "missed, with an error in a change of 23%, against a bar of 9% and 39% for predicting no change", "least_change_taken_as_resolved": "26%"}, "mean bond length": {"bar": "missed, with an error in a change of 2.7% among films, against a bar of 2% and 22% for predicting no change", "least_change_taken_as_resolved": "4%"}, "mean coordination number": {"bar": "missed, with an error in a change of 13% (15% among films), against a bar of 10% and 69% for predicting no change", "least_change_taken_as_resolved": "17%"}}}, "known_limit": "In the comparison with measurements, five of nine films with much La or Zr had a calculated κ of 1.6 to 1.8 times the measured one, though two of LaLuO₃ had a third too little. So a rise in κ that comes from adding either may not be real.", "atoms_in_the_cell": {"Hf": 6, "Nb": 6, "O": 65, "Zr": 19}, "density_g_per_cm3": 5.96, "mean_coordination": 6.129, "mean_bond_length_angstrom": 2.084, "formation_energy_ev_per_atom": -3.468, "static_dielectric_constant": 22.886, "refractive_index": 2.167, "tauc_gap_ev": 4.61, "electronic_dielectric_constant": 4.52, "hse06_gap_between_levels_at_gamma_ev": 4.641, "failures": ["It gave no elastic constants. They came out unstable, which this method's noise can cause."], "structure_from_the_learned_potential": {"cubic_cell_side_angstrom": 10.715, "positions_angstrom": {"Hf": [[8.472, 1.452, 0.743], [2.792, 4.199, 2.026], [7.433, 7.594, 3.195], [10.672, 3.752, 1.343], [5.199, 2.818, 9.883], [3.448, 6.86, 4.201]], "Nb": [[2.059, 1.211, 3.13], [3.831, 8.367, 7.134], [5.331, 2.251, 2.322], [0.461, 4.712, 4.85], [0.199, 5.478, 8.856], [6.036, 2.597, 6.472]], "O": [[3.992, 8.629, 3.313], [9.882, 5.06, 10.632], [8.721, 1.339, 3.655], [6.474, 1.089, 5.409], [4.054, 6.567, 7.751], [6.331, 8.591, 1.498], [9.88, 3.275, 5.485], [7.226, 3.922, 5.513], [5.605, 4.531, 7.201], [1.037, 7.104, 9.776], [2.229, 9.56, 7.4], [2.047, 1.896, 8.165], [5.221, 0.467, 2.791], [2.285, 10.176, 9.852], [1.193, 5.403, 1.408], [6.72, 4.276, 9.741], [4.806, 6.208, 10.46], [8.439, 1.643, 9.575], [10.641, 3.589, 8.566], [0.972, 0.602, 6.038], [9.522, 6.257, 8.024], [6.481, 3.213, 3.288], [3.604, 2.67, 3.194], [3.992, 1.238, 10.093], [8.0, 9.404, 6.822], [8.998, 1.103, 6.745], [3.119, 0.416, 4.573], [9.961, 4.564, 3.257], [0.55, 9.033, 0.612], [7.009, 5.982, 1.841], [2.382, 7.898, 5.594], [3.527, 8.363, 0.706], [10.533, 1.807, 0.629], [6.927, 10.063, 9.813], [9.658, 9.102, 4.639], [4.493, 10.21, 6.463], [0.691, 10.656, 3.532], [2.446, 0.689, 1.467], [4.152, 2.523, 6.31], [6.18, 1.974, 8.173], [1.13, 7.963, 2.933], [7.425, 6.841, 10.01], [1.573, 3.515, 6.087], [5.577, 6.595, 3.644], [4.606, 8.916, 8.795], [4.125, 5.33, 5.378], [1.648, 5.512, 7.719], [3.944, 3.993, 8.949], [9.321, 9.015, 9.365], [8.583, 3.383, 1.555], [6.407, 1.866, 0.73], [1.88, 3.253, 0.411], [6.957, 9.358, 4.13], [8.974, 7.803, 1.949], [6.983, 6.769, 7.23], [4.543, 3.632, 1.045], [10.516, 6.222, 5.555], [2.034, 5.228, 3.945], [4.956, 7.905, 5.651], [10.713, 0.431, 8.816], [8.826, 10.283, 1.286], [1.139, 2.895, 2.937], [10.626, 8.619, 7.084], [7.974, 6.657, 4.863], [3.39, 6.185, 2.18]], "Zr": [[8.477, 3.269, 3.924], [1.741, 7.359, 1.098], [6.15, 5.828, 5.613], [4.959, 9.907, 4.4], [5.822, 5.945, 8.799], [8.874, 7.535, 6.538], [1.608, 1.434, 10.156], [5.069, 7.021, 1.452], [7.916, 5.125, 0.345], [3.288, 4.472, 7.107], [10.376, 9.287, 2.365], [8.52, 10.708, 8.477], [2.925, 0.81, 6.669], [0.884, 9.304, 5.474], [7.907, 8.7, 0.126], [8.248, 10.684, 5.146], [4.23, 9.949, 10.4], [0.659, 9.139, 9.071], [0.075, 2.221, 7.106]]}}, "structure_relaxed_by_dft": {"cubic_cell_side_angstrom": 10.704, "positions_angstrom": {"Hf": [[8.483, 1.454, 0.802], [2.799, 4.195, 2.014], [7.447, 7.567, 3.193], [10.669, 3.77, 1.346], [5.236, 2.799, 9.875], [3.434, 6.837, 4.197]], "Nb": [[2.053, 1.219, 3.135], [3.816, 8.348, 7.119], [5.314, 2.236, 2.326], [0.461, 4.718, 4.85], [0.21, 5.474, 8.856], [6.062, 2.584, 6.46]], "O": [[4.003, 8.591, 3.294], [9.88, 5.06, 10.621], [8.707, 1.338, 3.611], [6.445, 1.069, 5.375], [4.043, 6.535, 7.719], [6.354, 8.581, 1.541], [9.871, 3.27, 5.458], [7.234, 3.907, 5.505], [5.608, 4.5, 7.176], [1.05, 7.111, 9.744], [2.216, 9.541, 7.396], [2.064, 1.927, 8.148], [5.191, 0.443, 2.765], [2.283, 10.186, 9.839], [1.208, 5.407, 1.385], [6.719, 4.271, 9.735], [4.793, 6.213, 10.47], [8.421, 1.631, 9.615], [10.626, 3.582, 8.556], [0.969, 0.604, 6.032], [9.514, 6.257, 8.036], [6.468, 3.21, 3.286], [3.602, 2.681, 3.208], [4.003, 1.238, 10.06], [7.978, 9.404, 6.802], [8.941, 1.132, 6.736], [3.112, 0.401, 4.575], [9.956, 4.587, 3.252], [0.536, 9.022, 0.595], [7.007, 5.973, 1.854], [2.377, 7.882, 5.588], [3.542, 8.382, 0.708], [10.526, 1.81, 0.643], [6.821, 10.039, 9.828], [9.64, 9.091, 4.609], [4.491, 10.179, 6.469], [0.701, 10.64, 3.519], [2.463, 0.728, 1.469], [4.168, 2.496, 6.315], [6.221, 1.947, 8.163], [1.142, 7.949, 2.922], [7.407, 6.842, 10.008], [1.57, 3.502, 6.07], [5.577, 6.572, 3.641], [4.577, 8.863, 8.784], [4.108, 5.304, 5.368], [1.644, 5.484, 7.7], [3.999, 4.019, 8.953], [9.27, 9.05, 9.345], [8.581, 3.399, 1.564], [6.41, 1.863, 0.743], [1.877, 3.263, 0.402], [6.95, 9.341, 4.126], [8.973, 7.769, 1.923], [6.96, 6.761, 7.246], [4.537, 3.6, 1.038], [10.501, 6.226, 5.566], [2.022, 5.231, 3.934], [4.952, 7.879, 5.638], [10.693, 0.455, 8.781], [8.811, 10.259, 1.301], [1.143, 2.91, 2.937], [10.598, 8.632, 7.075], [7.961, 6.643, 4.877], [3.383, 6.176, 2.177]], "Zr": [[8.467, 3.277, 3.9], [1.759, 7.362, 1.072], [6.132, 5.83, 5.614], [4.957, 9.882, 4.391], [5.78, 5.917, 8.806], [8.848, 7.519, 6.552], [1.609, 1.446, 10.129], [5.066, 7.032, 1.482], [7.914, 5.141, 0.343], [3.296, 4.436, 7.103], [10.365, 9.26, 2.363], [8.444, 0.031, 8.466], [2.929, 0.804, 6.669], [0.883, 9.293, 5.469], [7.887, 8.699, 0.127], [8.237, 10.662, 5.123], [4.281, 9.948, 10.378], [0.646, 9.16, 9.055], [0.063, 2.223, 7.089]]}}, "run_times": ["melt and quench on the learned potential PET-MAD-S 1.6 (with VASP's single points, to correct its pressure), 6 runs (96 to 103 atoms): 9,062 to 9,975 s each on 4 vCPUs (AMD EPYC).", "r²SCAN+rVV10 relaxation in VASP, 6 runs (96 to 103 atoms): 265 to 655 s each on 16 vCPUs (AMD EPYC, Intel Xeon).", "r²SCAN response to a field in VASP, 4 runs (96 to 99 atoms): 1,309 to 3,157 s each on 16 vCPUs (AMD EPYC, Intel Xeon).", "r²SCAN+rVV10 force constants in VASP, 4 runs (96 to 99 atoms): 535 to 804 s each on 16 vCPUs (AMD EPYC, Intel Xeon).", "r²SCAN+rVV10 elastic constants in VASP, 5 runs (96 to 103 atoms): 734 to 1,347 s each on 16 vCPUs (AMD EPYC, Intel Xeon).", "HSE06 levels in VASP, 4 runs (96 to 99 atoms): 170 to 350 s each on 16 vCPUs (Intel Xeon).", "r²SCAN optical spectrum in VASP, 4 runs (96 to 99 atoms): 591 to 814 s each on 16 vCPUs (Intel Xeon).", "r²SCAN+rVV10 elastic constants in VASP, with no result: 1,836 s on 16 vCPUs (AMD EPYC)."]}